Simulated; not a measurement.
{"formula": "Ca5Au2Ge", "space_group": "I4/mcm", "property": "electric field gradients and quadrupole couplings", "method": {"name": "r²SCAN", "program": "dft", "known_error": "These runs use's own PAW data, which differ from the ground state's."}, "notes": ["The gradients are for atoms at rest. Vzz is the tensor's principal value of largest size. A coupling is the size of eQVzz/h, for the isotope's tabulated quadrupole moment Q (Stone, IAEA, INDC(NDS)-0833, 2021). A site's number counts its element's sites in the structure's order.", "Spin–orbit coupling is left out, which can move the gradients at and beside Au. In our tests it moved some heavy elements' by next to nothing, and Bi's in Bi₂Se₃ by over half."], "caution": "Some of these results are doubtful; see the notes after them.", "values": {"sites": {"Ca1": {"Vzz_1e21_V_per_m2": 2.18, "asymmetry": 0.0, "isotope": "43Ca", "quadrupole_coupling_size_MHz": 2.15, "highest_NQR_line_MHz": 0.462}, "Ca2": {"Vzz_1e21_V_per_m2": -0.39, "asymmetry": 0.9, "isotope": "43Ca", "quadrupole_coupling_size_MHz": 0.382, "highest_NQR_line_MHz": 0.075}, "Au": {"Vzz_1e21_V_per_m2": -12.9, "asymmetry": 0.38, "Vzz_axis": "at right angles to c (towards a neighbouring Au)", "isotope": "197Au", "quadrupole_coupling_size_MHz": 170, "highest_NQR_line_MHz": 87.3}, "Ge": {"Vzz_1e21_V_per_m2": 2.3, "asymmetry": 0.0, "isotope": "73Ge", "quadrupole_coupling_size_MHz": 10.9, "highest_NQR_line_MHz": 1.82}}}, "structure": {"cell": {"a": 7.778, "c": 14.677}, "sites": [["Ca", "4c", 0, 0, 0], ["Ca", "16l", 0.1761, 0.6761, 0.1448], ["Au", "8h", 0.3752, 0.8752, 0], ["Ge", "4a", 0, 0, 0.25]], "relaxed_in": "r²SCAN", "starting_structure": "a calculated one from the Alexandria database"}, "ground_state": {"method": "r²SCAN", "program": "dft", "energy_above_hull_meV_per_atom": 41, "magnetic_order": "none"}, "notes_on_the_results": {"notes": ["By Löwdin's projections in the DFT code, Au's d orbitals hold 9.68 electrons, and dxy + dx²−y² − (dxz + dyz)/2 − dz² is +0.01, with z along the axis of Vzz. These counts move charge from anions to cations, so they compare only between sites with like neighbours, and to about 0.03 electron. A positive imbalance makes Vzz more positive, but uneven p orbitals, which aren't counted, often outweigh it.", "The gradient at Au is less sure than the known error says. Those of linear gold(I) were 11 to 38% too small, and those of square-planar gold(III) up to 1.9 mm/s off, most of all where the measured one is near zero.", "At Ca1, Ca2 and Ge, a coarser mesh of k-points may change the gradient by up to a quarter, or by 0.04 × 10²¹ V/m² where it is small.", "Where the asymmetry is near 1, Vzz's sign and axis say little."]}, "run_times": {"this_property": ["r²SCAN single point with electric field gradients (16 atoms, 432 k-points): 2.3 min on 4 vCPUs (Intel Xeon).", "r²SCAN single point with electric field gradients on a coarser k-mesh as a check (16 atoms, 200 k-points): 99 s on 4 vCPUs (Intel Xeon).", "r²SCAN single point (16 atoms, 200 k-points): 67 s on 4 vCPUs (Intel Xeon).", "Together these used 20 vCPU-minutes."]}}